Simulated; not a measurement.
{"formula": "CuAlTe2", "space_group": "I-42d", "property": "an insulator's band gap by Slater's half-occupation idea, a semilocal stand-in for GW", "method": {"name": "the DFT-1/2 method, starting from the crystal as relaxed in r²SCAN+rVV10", "program": "VASP 6.6.1; Quantum ESPRESSO 7.5 for the free atoms' tabulated potentials", "run_in": "PBEsol-1/2", "in_general": "Ferreira, Marques and Teles's method (2008) adds to PBEsol the change in an atom's potential on losing half an electron, cut off to give the widest gap. It is self-consistent, without spin–orbit coupling. Against Tran and Blaha's measured gaps (2017), ours average 0.3 eV too wide for 32 semiconductors (at worst 1.0), and too narrow for five wide-gap oxides (0.5), seven wide-gap halides (1.0), and copper(I) oxide and halides (0.9). Quantum ESPRESSO's atomic code gives that change in the potential, and VASP the levels. Our own scripts trim the change, add it to the PAW data, choose the shells and radii, and find the band edges.", "caveats": ["The compounds of copper(I) that we compared with measurement have much Cu d at the top too. On average the gaps of three halides and an oxide came out 0.9 eV too narrow, and those of six chalcopyrites with S, Se or Te 0.3 eV.", "Its base functional and its rule for d shells were kept here partly because the alternatives overshot measured gaps further, and this crystal may have been among those compared."]}, "structure": {"cell": {"a": 6.014, "c": 11.955}, "sites": [["Cu", "4a", 0, 0, 0], ["Al", "4b", 0, 0, 0.5], ["Te", "8d", 0.2408, 0.25, 0.125]], "relaxed_in": "r²SCAN+rVV10", "starting_structure": "a calculated one from the Materials Project"}, "values": {"band_gap_in_PBEsol-1/2_in_eV": 2.2, "excess_of_the_least_direct_gap_over_the_band_gap_in_PBEsol-1/2_in_eV": 0}, "notes_on_the_results": {"notes": ["Band gap in PBEsol-1/2, by VASP, on the structure that r²SCAN+rVV10 gave: 2.20 eV, direct, at Γ.", "In plain PBEsol, the valence top's projection on the atoms' orbitals is 51% Te p and 45% Cu d. Half an electron was taken from each of Te 5p and Cu 3d.", "The radii were scanned on a coarser k-mesh, where plain PBEsol gives a gap of 1.14 eV. With Te 5p's potential cut off at 1.86, 2.18 and 2.55 Å, the gap is 2.04, 2.19 and 2.03 eV, against 1.47 without it, so 2.17 Å was taken, at the peak of a curve through those. With Cu 3d's potential cut off at 0.94, 1.10 and 1.28 Å, the gap is 2.15, 2.19 and 2.15 eV, against 1.57 without it, so 1.09 Å was taken, at the peak of a curve through those.", "With the correction, the projection is 51% Te p and 46% Cu d at the valence top, and 40% Te s, 33% Al s, 14% Te p and 12% Cu s at the conduction bottom. Only 54% of the bottom projects on the atoms' orbitals, so much of it lies outside their spheres, which those shares don't show. The compounds of copper(I) that we compared with measurement have much Cu d at the top too. On average the gaps of three halides and an oxide came out 0.9 eV too narrow, and those of six chalcopyrites with S, Se or Te 0.3 eV.", "Band gap in r²SCAN+rVV10 itself, by our DFT code in the ground state: 1.70 eV, direct, at Γ."]}, "run_times": {"this_calculation": ["VASP, PBEsol-1/2 ground state and band-edge search, with the coarser runs that choose the correction (8 atoms, 75 k-points): 2.0 min on 16 vCPUs (AMD EPYC)."]}}